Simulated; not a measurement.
{"formula": "Tl3InU2Se6", "space_group": "C2/m", "property": "magnetic ground state among collinear orders", "method": {"name": "r²SCAN+rVV10", "program": "dft", "known_error": "On compounds of Ce, Yb and the actinides in our tests, it told rightly whether a magnet has a net moment or is an antiferromagnet in 29 of 41, and gave moments to 30 of 43 that have no magnetic order. Its competing phases and elements may have used any of our builds. Put on one zero, their energies agreed within 0.13 meV per atom in nine of ten, but about one magnetic run in fifty ended in another state."}, "notes": ["The moments are spins alone, and a site's is that within a sphere whose radius is about 0.4 of its atom's shortest bond.", "A label such as Se1 counts that element's sites, in the structure's order.", "The values with spin–orbit coupling rest on a further run, with no atom moved and the spins started along c. All the others leave it out. A small change in an actinide's spin doesn't show that the coupling matters little.", "A partly filled 5f shell has several states in r²SCAN, and a calculation can end in one that is up to 0.1 eV per atom above the lowest, with another gap and another ranking of the magnetic orders.", "The moments on uranium are the spins alone, without the orbital moment, which opposes the spin and is usually as large or larger. The real moments on uranium, and their order, may be quite different, or they may vanish.", "r²SCAN puts the filled 5f levels of uranium too high and the empty ones too low, which can close a gap.", "r²SCAN+rVV10 can give a metal moments that are too large, or that the real one lacks, and can choose the wrong order."], "caution": "Some of these results are doubtful; see the notes after them.", "structure": {"cell": {"a": 19.61, "b": 4.112, "c": 9.156, "beta": 109.36}, "sites": [["Tl", "2a", 0, 0, 0], ["Tl", "4i", 0.3356, 0, 0.6618], ["In", "2c", 0, 0, 0.5], ["U", "4i", 0.3337, 0, 0.1652], ["Se", "4i", 0.1577, 0, 0.6077], ["Se", "4i", 0.1748, 0, 0.0641], ["Se", "4i", 0.4908, 0, 0.2786]], "relaxed_in": "r²SCAN+rVV10", "starting_structure": "a calculated one from the Alexandria database"}, "values": {"magnetic_order": "antiferromagnetic", "kind_of_order_is_decided_in_this_method": false, "net_moment_μB_per_formula_unit": 0.0, "site_moments_μB": {"U": [2.45, -2.45], "Se1": [0.04, -0.04], "Se2": [0.05, -0.05]}, "with_spin_orbit": {"sizes_of_spin_moments_μB": {"U": 2.28}}, "without_it_on_the_same_k_points": {"sizes_of_spin_moments_μB": {"U": 2.45}}, "list_of_orders": [{"order": "the ground state's order (spins opposed in none of the U–U pairs at 4.13 Å, none at 4.26 Å, all at 7.30 Å and all at 8.01 Å)", "energy_meV_per_magnetic_atom": -2.3}, {"order": "spins opposed in none of the U–U pairs at 4.13 Å, none at 4.26 Å, all at 7.30 Å and none at 8.01 Å", "energy_meV_per_magnetic_atom": -1.6}, {"order": "spins opposed in none of the U–U pairs at 4.13 Å, none at 4.26 Å, none at 7.30 Å and all at 8.01 Å", "energy_meV_per_magnetic_atom": -0.4}, {"order": "parallel spins", "energy_meV_per_magnetic_atom": 0}, {"order": "spins opposed in all of the U–U pairs at 4.13 Å, half at 4.26 Å, all at 7.30 Å and none at 8.01 Å", "energy_meV_per_magnetic_atom": 23}]}, "ground_state": {"method": "r²SCAN+rVV10", "program": "dft", "energy_above_hull_meV_per_atom": 36}, "notes_on_the_results": {"notes": ["By their coarse meshes of k-points, the list's energies can be several meV off.", "The crystal's relaxation moved far from the starting structure.", "The magnetic order is undecided, since the lowest states are too close to rank with confidence. One of them has a net moment of 5.5 μB per formula unit, and the values are for another. Spins are parallel out to 7.17 Å, and opposed in all of the U–U pairs at 7.32 Å and in all at 8.05 Å. The spins form (100) layers 3.1 to 6.2 Å apart, two up and two down.", "This is the lowest state found from 14 collinear starts. The list's distances and energies, per U, are from rougher runs with fewer k-points, on the structure relaxed from parallel spins. With the two compared states relaxed and with the full k-points, this state lies 3.8 meV per U below parallel spins. The list leaves out further states, from +14.0 up."]}}